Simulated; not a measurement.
{"formula": "MnMoN2", "space_group": "Pbcm", "property": "dielectric response", "method": {"name": "r²SCAN finite displacements for the vibrations and the Born charges, by forces and Berry phases, and PBEsol+U (U = 3.9 eV on Mn and 4.38 eV on Mo) perturbation theory for the electronic permittivity, at 0 K, in its magnetic order", "program": "dft", "known_error": "In our tests on magnetic insulators, nearly all with a U, PBEsol's electronic permittivity on its own structures was typically 17% above the measured one (17 crystals, whose mean errors ran from 5 to 40%), and in CrN, where it stood in as it does here, both permittivities were about 35% above those of one measured film."}, "notes": ["The indices and the reflectance, at normal incidence, hold well below the gap and above the vibrations, and the polarisability is by Clausius and Mossotti's relation. A single permittivity is a mean over directions, and the single index and the reflectance follow from the mean electronic permittivity. The principal indices are listed lowest first, and the birefringence is their spread.", "Tensors have x along a and y in the plane of a and b, and a Born tensor is that of the atom at its site's listed position, with a row for each direction of the field.", "The listed frequencies are harmonic, at Γ and transverse, with each degenerate set given once. Stability away from Γ wasn't calculated.", "The remaining notes are on the crystal's structure and ground state.", "r²SCAN can choose the wrong magnetic order, or give one to a crystal that really has none."], "caution": "Some of these results are doubtful; see the notes after them.", "structure": {"cell": {"a": 2.896, "b": 5.037, "c": 11.014}, "sites": [["Mn", "4c", 0.2117, 0.25, 0], ["Mo", "4d", 0.2504, 0.249, 0.25], ["N", "8e", 0.2527, 0.5839, 0.6319]], "relaxed_in": "r²SCAN", "starting_structure": "a calculated one from the Materials Project"}, "values": {"static_permittivity": 30.2, "electronic_permittivity": 17.4, "ionic_permittivity": 12.7, "refractive_index": 4.18, "principal_refractive_indices": [3.629, 4.414, 4.438], "birefringence": 0.809, "reflectance_below_the_gap": 0.377, "electronic_polarisability_Å3_per_formula_unit": 8.11, "static_permittivity_tensor": [[32.1, 0, 0], [0, 37.4, 0], [0, 0, 20.9]], "electronic_permittivity_tensor": [[19.5, 0, 0], [0, 19.7, 0], [0, 0, 13.2]], "born_charges_e": [{"site": "Mn", "mean": 2.82, "tensor": [[2.25, 0, 0], [0, 2.39, 0.1], [0, 0.15, 3.82]]}, {"site": "Mo", "mean": 0.87, "tensor": [[1.12, 0.06, 0], [-0.02, 1.19, 0], [0, 0, 0.3]]}, {"site": "N", "mean": -1.85, "tensor": [[-1.69, -0.02, -0.17], [-0.13, -1.79, 0.02], [-0.08, 0.07, -2.06]]}], "infrared_active_frequencies_cm-1": [79, 97, 108, 241, 276, 290, 351, 465, 496, 506, 528, 529, 581, 604, 631, 651], "permittivity_that_each_adds": [0.06, 5.23, 3.63, 0.0, 0.0, 2.06, 0.0, 0.0, 0.0, 0.01, 0.51, 0.66, 0.07, 0.0, 0.46, 0.0], "other_optical_frequencies_cm-1": [73, 73, 88, 133, 135, 163, 202, 205, 228, 235, 245, 257, 294, 352, 459, 460, 482, 501, 504, 506, 512, 531, 543, 568, 582, 589, 614, 666, 679], "highest_polar_longitudinal_frequency_cm-1": 667}, "ground_state": {"method": "r²SCAN", "program": "dft", "energy_above_hull_meV_per_atom": 11, "magnetic_order": "antiferromagnetic"}, "notes_on_the_results": {"notes": ["Perturbation theory here doesn't take r²SCAN with spin, so the electronic permittivity is PBEsol+U's, on the same structure. HSE06 gave no electronic permittivity. The response to a field didn't converge with the k-points of our usual mesh, and no finer one was run. So PBEsol stood in for HSE06, with a U of 3.9 eV on Mn and 4.38 eV on Mo. In our tests PBEsol+U's value was 8 to 34% above HSE06's in seven magnets, and 81% in one with a narrow gap, so it doesn't compare well with another crystal's in HSE06.", "Of the 12.7 that the ions add to the mean permittivity, 5.23 comes from the vibration at 97 cm⁻¹ (kinetic energy 69% Mn and 27% Mo), 3.63 from that at 108 cm⁻¹ (69% Mn and 27% Mo) and 2.06 from that at 290 cm⁻¹ (69% Mn, 21% Mo and 10% N). The polar vibrations' mean frequency, weighted by what each adds and taken over inverse squares, is 119 cm⁻¹.", "The lowest optical vibration's kinetic energy is 81% Mo and 18% N, and the highest one's 82% N and 18% Mo.", "With so narrow a gap the electronic permittivity can be far off.", "Whether it has a gap depends on its magnetic state, since it is a metal in at least one other that was tried.", "The structure's symmetry forbids piezoelectricity.", "For comparison, the crystal was relaxed again and calculated wholly in PBEsol, with a U of 3.9 eV on Mn and 4.38 eV on Mo. Its volume there is 1.2% larger. That gives a mean electronic permittivity of 16.98 and a static one of 27.9, with the lowest vibration at 75 cm⁻¹. That relaxation, and any run in PBEsol with phonons or Berry phases, count in this record's times, but not in its values.", "The remaining notes are on the crystal's structure and ground state.", "The crystal's relaxation began in space group P6_3/mmc with 8 atoms in the primitive cell, and didn't keep that symmetry.", "The crystal lies 11 meV per atom above another structure of this formula, one from our own calculations in space group P6_3/mmc.", "A non-collinear magnetic order, of which none was calculated, is likely to be lower.", "Without a U, the gap in r²SCAN of a compound with moments on an open d shell can be several times too narrow."]}, "run_times": {"this_property": ["r²SCAN finite-difference Γ-point phonons with their ground state (32 atoms, 120 k-points, spin-polarised): 26 min on 16 vCPUs (AMD EPYC).", "r²SCAN single point with Berry-phase polarisation, 14 runs (32 atoms, 224 k-points, spin-polarised): 4.0 to 16 min each on 16 vCPUs, summing to 2.2 h.", "HSE06 single point (32 atoms, 24 k-points, spin-polarised): 49 s on 16 vCPUs (AMD EPYC).", "HSE06 DFPT permittivity and Born charges with their ground state (32 atoms, 24 k-points, spin-polarised): 43 min on 32 vCPUs (AMD EPYC).", "PBEsol+U single point (32 atoms, 36 k-points, spin-polarised): 19 s on 4 vCPUs (AMD EPYC).", "PBEsol+U single point, 3 runs (32 atoms, spin-polarised): from 17 s (120 k-points) to 24 s (128 k-points) on 16 vCPUs (AMD EPYC), summing to 64 s.", "PBEsol+U single point with band energies, 6 runs (32 atoms, 120 k-points, spin-polarised): from 13 s (bands at 7 k-points) to 45 s (bands at 103 k-points) on 16 vCPUs (AMD EPYC), summing to 2.7 min.", "PBEsol+U DFPT permittivity and Born charges with their ground state (32 atoms, 72 k-points, 480-point k-mesh for the field's response in a reduced basis, spin-polarised): 18 min on 32 vCPUs (AMD EPYC).", "PBEsol+U relaxation (32 atoms, 60 k-points, spin-polarised, 7 steps): 23 s on 16 vCPUs (AMD EPYC).", "PBEsol+U DFPT Γ-point phonons, permittivity and Born charges with their ground state (32 atoms, 64 k-points, spin-polarised): 52 min on 32 vCPUs (AMD EPYC).", "Together these used 104 vCPU-hours."]}}